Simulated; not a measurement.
{"fragment": "NH3", "formula": "H3N", "covered_by": "I*, 3 in the cell, or 3.3 a nm²", "face": "CoAl(110)", "about": "Part of a network of reactions for the thermal atomic layer deposition of CoAl on itself. The slab was cut from the crystal at rev-vdW-DF2's lattice (a = 2.839 Å), and is 6.2 Å thick, with its lowest 50% of atoms held and Al and Co outermost. It's the face that NiAl and RhAl have lowest in rev-vdW-DF2, and its surface energy is 5% above that of CoAl's own lowest, (210), at the middle of the film's range of chemical potentials. In rev-vdW-DF2's tests of this slab with Cl, CO and an adatom, a finer k-mesh than the energies' moved an energy of adsorption by up to 0.02 eV (0.8%), a wider cell (where the site was the same) by 0.006 eV (0.3%), and more held layers by 0.04 eV (1.9%), where the percentages are of those energies' mean size. The clean slab has no moment in rev-vdW-DF2, but r²SCAN+rVV10 has a magnetic state that is 41 meV an atom lower, which isn't used.", "method": "Plane-wave PAW DFT in our DFT code. rev-vdW-DF2 made the structures and vibrations, from starts that learned potentials proposed, and r²SCAN+rVV10, optB88-vdW and RPBE are single points on those structures. optB88-vdW is close kin to rev-vdW-DF2, so their agreement shows little. RPBE has no dispersion, so it binds large fragments too weakly, to the slab and to each other. A star marks what is adsorbed. Energies are electronic, with no zero-point energy unless they say so. PET-MAD ran with D3 dispersion. The slab is Al32Co32, with its lowest 32 atoms held, in a cell of 0.91 nm² by 22.5 Å, with a dipole correction. Its k-mesh is 2×2 shifted for structures and 3×3 shifted for energies, which are extrapolated from a Gaussian smearing of 0.2 eV. Each energy had a search for lower electronic states. rev-vdW-DF2's also tested for a magnet, and the other methods have spin only where it found one. In a bond or a structure the slab's atoms are marked (s) and the layer's (l), and z is from the slab's highest atom under the layer alone. Atoms count as bonded within 1.22 times the sum of their covalent radii plus 0.1 Å, and hollows of different stacking aren't told apart. Wavenumbers are with the slab held still, so by the reduced mass the stretch of a bond to one of its atoms is too low, by up to about half where that atom is much the lighter. The layer is held still too, so the stretch of a heavy atom's bond to one of its light atoms can be several times too low. The layer's copies are spectators, and whatever the equation names is added to them. Every structure has that same count, which stay whole on the slab but are arranged anew, and its energy is taken against the layer alone, as its own search arranged it, which needn't be the lowest way. What is added can squeeze the spectators into the rest of a small cell, which can cost more than on a wide face at this coverage. Only a metal atom that is added, bare or in a complex, may bond to spectators, and not if one of its ligands is their like. Any other bond to one counts as another species, and so as another step. Whether such a layer would form, or last at a process's temperature, isn't tested here.", "the_layer_alone_in_rev-vdW-DF2": {"copies_by_their_bonds": {"I to 2 Al and 2 Co": 3}}, "known_errors": ["Against 9 binding energies of H, O and small molecules on Ru, Rh and Ir, derived from measurements, the mean absolute error was 0.33 eV (29% of the mean size) in rev-vdW-DF2, 0.49 (43%) in r²SCAN+rVV10, 0.33 (29%) in optB88-vdW and 0.29 (25%) in RPBE. In rev-vdW-DF2, all of them were too strong. RPBE's error is mostly that of NH₃ and two alkanes, which it binds too weakly or not at all. In rev-vdW-DF2, 7 differences between them of over 0.2 eV (0.61 on average) were 25% off, and 100% had the right sign. So rev-vdW-DF2 missed our pass mark (0.2 eV and 25%, with differences under 50% off and 85% right in sign). Trends between faces are barely tested. No measured case had a halogen, a precursor or a large ligand, or was on Mo or a compound.", "That check is of clean faces. Among spectators only two values were checked, water's binding among O on Ru and CO's barrier to burning among O on Rh (with 0.44 of a layer, against the measured 0.5), and the mean absolute error was 0.18 eV (20% of the mean size) in rev-vdW-DF2, 0.33 (37%) in r²SCAN+rVV10, 0.18 (21%) in optB88-vdW and 0.27 (30%) in RPBE. These are too few for a pass.", "A lower arrangement may exist. A fragment that is no step's reactant has seldom had such a start.", "Of 161 random states and tops on covered faces, a search twice as long from another seed found one lower by over 0.1 eV for 29 (18%), by 1.12 eV at most, and only a higher one for 25. It found one for 1 of the 2 that had none.", "In 14 random cases with no spin in the narrower cells, VASP's r²SCAN+rVV10 gave the saddles' heights over their two ends within 0.008 eV of this program's on average (1.0% of their mean size), and 0.04 eV at worst."], "search": "The learned potential PET-MAD relaxed 72 starts, and then 32 changes to the lowest. Another learned potential relaxed the lowest again. DFT relaxed 3 of the proposed structures.", "reaction": "NH3(g) → NH3*", "its_energy_eV": {"covered": {"rev-vdW-DF2": -1.06, "r²SCAN+rVV10": -1.23, "optB88-vdW": -1.05, "RPBE": -0.54, "range": "0.69 eV, 71% of their mean size (0.18 eV without RPBE)", "signs": "agree"}, "clean": {"rev-vdW-DF2": -0.95, "r²SCAN+rVV10": -1.13, "optB88-vdW": -0.92, "RPBE": -0.49}}, "rise_from_the_clean_face_eV": {"rev-vdW-DF2": -0.11, "r²SCAN+rVV10": -0.1, "optB88-vdW": -0.14, "RPBE": -0.04, "range": "0.10 eV, of values near zero (0.04 eV without RPBE)", "signs": "agree"}, "in_rev-vdW-DF2": {"bonded": "N to 1 Co", "bonded_on_the_clean_face": "N to 1 Co", "bonds_to_the_slab_Å": {"N1–Co(s)": [2.05]}, "own_bonds_Å": {"N1–H2": 1.02, "N1–H3": 1.03, "N1–H4": 1.03}, "bader_charge_e": 0.1, "bader_charges_e": {"N1": -1.02, "H2": 0.37, "H3": 0.37, "H4": 0.37}, "work_function_eV": {"the_layer_alone": 4.6, "with_it": 4.06}, "wavenumbers_cm-1": "130 143 168 351 629 655 1201 1587 1593 3278 3363 3402", "to_the_nearest_spectators_Å": ["H4–I(l) 3.12", "H3–I(l) 3.14", "N1–I(l) 4.26"], "structure_Å": "N1 0.00 0.00 2.04; H2 0.53 0.80 2.39; H3 -0.95 0.06 2.43; H4 0.43 -0.85 2.43; Co(s) -0.01 -0.01 -0.01; I(l) 2.26 -3.36 2.14; I(l) -3.93 1.01 2.14; I(l) -2.47 -3.48 2.11"}, "run_times": ["a search for a fragment's layers with the learned potential PET-MAD (74 atoms): 1,195 s on 16 vCPUs (AMD EPYC).", "anneals by molecular dynamics, and relaxations with a learned potential, and not DFT (67 atoms): 94 s on one shared H100.", "relaxations with a learned potential, and not DFT, 2 runs (67 to 71 atoms): 1 s each on one shared H100.", "rev-vdW-DF2 relaxation of a slab in our DFT code, 7 runs (67 to 71 atoms): 41 to 207 s each on 16 vCPUs (AMD EPYC, Intel Xeon).", "rev-vdW-DF2 single point on a slab in our DFT code, with a search for lower electronic states, 3 runs (67 to 71 atoms): 28 to 568 s each on 16 vCPUs (AMD EPYC, Intel Xeon).", "a search for a fragment's poses with the learned potential PET-MAD (68 atoms): 87 s on 16 vCPUs (AMD EPYC).", "a search for a fragment's poses among spectators with the learned potential PET-MAD (71 atoms): 124 s on 16 vCPUs (AMD EPYC).", "r²SCAN+rVV10 single point on a slab in our DFT code, with a search for lower electronic states, 2 runs (67 to 71 atoms): 112 to 135 s each on 16 vCPUs (AMD EPYC).", "optB88-vdW single point on a slab in our DFT code, with a search for lower electronic states, 2 runs (67 to 71 atoms): 25 to 41 s each on 16 vCPUs (AMD EPYC).", "RPBE single point on a slab in our DFT code, with a search for lower electronic states, 2 runs (67 to 71 atoms): 31 to 48 s each on 16 vCPUs (AMD EPYC, Intel Xeon).", "rev-vdW-DF2 force constants of an adsorbate by finite differences in our DFT code (71 atoms): 291 s on 16 vCPUs (Intel Xeon)."]}